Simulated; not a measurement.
{"fragment": "CH3CH2CH2CH2", "formula": "C4H9", "face": "CoSi₂(110)", "about": "Part of a network of reactions for the thermal atomic layer deposition of CoSi2 on itself. The slab was cut from the crystal at rev-vdW-DF2's lattice (a = 5.349 Å), and is 7.6 Å thick, with its lowest 60% of atoms held and Co and Si outermost. In rev-vdW-DF2 its surface energy is 16% above that of the lowest face that was tried, (111), at chemical potentials midway between those of the film's equilibria with its two neighbouring solids. In rev-vdW-DF2's tests of this slab with Cl, CO and an adatom, a finer k-mesh than the energies' moved an energy of adsorption by up to 0.03 eV (1.8%), a wider cell (where the site was the same) by 0.02 eV (1.3%), and more held layers by 0.03 eV (1.8%), where the percentages are of those energies' mean size.", "method": "Plane-wave PAW DFT. rev-vdW-DF2 made the structures and vibrations, from starts that learned potentials proposed, and r²SCAN+rVV10, optB88-vdW and RPBE are single points on those structures. optB88-vdW is close kin to rev-vdW-DF2, so their agreement shows little, and RPBE has no dispersion, so it binds large fragments too weakly. A star marks what is adsorbed. Each fragment is alone in its cell on a clean face, where a film that grows is crowded and rough. Energies are electronic, with no zero-point energy unless they say so. The slab is Co30Si60, with its lowest 54 atoms held, in a cell of 1.21 nm² by 25 Å, with a dipole correction. Its k-mesh is 2×2 shifted for structures and 3×3 shifted for energies, which are extrapolated from a Gaussian smearing of 0.2 eV. Each energy had a search for lower electronic states. rev-vdW-DF2's also tested for a magnet, and the other methods have spin only where it found one. Free molecules and solids were relaxed in rev-vdW-DF2 too, in cells and meshes of their own, and each method has one cutoff for them and the slab. Atoms count as bonded within 1.22 times the sum of their covalent radii plus 0.1 Å, and hollows of different stacking aren't told apart. Wavenumbers are with the slab held still, so by the reduced mass the stretch of a bond to one of its atoms is too low, by up to about half where that atom is much the lighter.", "search": "The learned potential PET-MAD relaxed 112 starts, which were made by docking it at random sites. It then tried 64 changes to the lowest. Another learned potential relaxed 144 more starts. DFT relaxed 5 of the proposed structures.", "known_errors": ["Against 9 binding energies of H, O and small molecules on Ru, Rh and Ir, derived from measurements, the mean absolute error was 0.33 eV (29% of the mean size) in rev-vdW-DF2, 0.49 (43%) in r²SCAN+rVV10, 0.33 (29%) in optB88-vdW and 0.29 (25%) in RPBE. In rev-vdW-DF2, all of them were too strong. RPBE's error is mostly that of NH₃ and two alkanes, which it binds too weakly or not at all. In rev-vdW-DF2, 7 differences between them of over 0.2 eV (0.61 on average) were 25% off, and 100% had the right sign. So rev-vdW-DF2 missed our pass mark (0.2 eV and 25%, with differences under 50% off and 85% right in sign). Trends between faces are barely tested. No measured case had a halogen, a precursor or a large ligand, or was on Mo or a compound.", "A random 75 early fragments were searched again, about three times as hard and from another seed. In rev-vdW-DF2 that found a state over 0.1 eV lower (3% of a mean formation energy) in 6 of them, by at most 0.8 eV. The larger ones among them had had about 50 to 65 starts on PET-MAD, where later ones have 112."], "formation_energy_eV": {"reaction": "4 CH4(g) → CH3CH2CH2CH2* + 3.5 H2(g)", "rev-vdW-DF2": 1.8, "r²SCAN+rVV10": 2.0, "optB88-vdW": 1.71, "RPBE": 3.06, "range": "1.35 eV, 63% of their mean size (0.29 eV without RPBE)", "signs": "agree"}, "in_rev-vdW-DF2": {"bonded": "C to 1 Si", "bonds_to_the_slab_Å": {"C1–Si(s)": [1.94]}, "own_bonds_Å": {"C1–C4": 1.53, "C4–C7": 1.52, "C7–C10": 1.52}, "bader_charge_e": -0.57, "bader_charges_e": {"C1": -0.63, "C4": 0.05, "C7": 0.05, "C10": 0.03}, "work_function_eV": {"clean": 5.09, "with_it": 4.6}, "largest_move_of_a_slab_atom_Å": 0.28, "poses_and_their_eV_above_it_on_the_structures_mesh": [["C to 1 Si", 0.0], ["C to 1 Si", 0.03], ["C to 1 Si; H to 1 Co", 0.14], ["C to 1 Co and 1 Si; H to 1 Co", 0.16]], "structure_Å": "C1 0.00 0.00 1.92; H2 -0.98 0.49 2.04; H3 -0.15 -1.08 2.09; C4 0.99 0.58 2.94; H5 0.72 0.21 3.95; H6 2.01 0.19 2.74; C7 1.02 2.10 2.96; H8 1.22 2.48 1.92; H9 0.02 2.49 3.21; C10 2.10 2.69 3.86; H11 1.95 2.38 4.90; H12 3.10 2.35 3.54; H13 2.08 3.79 3.83; Si(s) 0.57 0.18 0.08"}, "run_times": ["a search for a fragment's poses with the learned potential PET-MAD (103 atoms): 905 s on 16 vCPUs (Intel Xeon).", "relaxations with a learned potential, and not DFT (103 atoms): 24 s on one shared H100.", "rev-vdW-DF2 relaxation of a slab, 6 runs (90 to 103 atoms): 25 to 273 s each on 16 vCPUs (AMD EPYC, Intel Xeon).", "rev-vdW-DF2 single point on a slab, with a search for lower electronic states, 3 runs (90 to 103 atoms): 59 to 785 s each on 16 vCPUs (AMD EPYC, Intel Xeon).", "r²SCAN+rVV10 single point on a slab, with a search for lower electronic states, 2 runs (90 to 103 atoms): 132 to 156 s each on 16 vCPUs (AMD EPYC).", "optB88-vdW single point on a slab, with a search for lower electronic states, 2 runs (90 to 103 atoms): 42 to 154 s each on 16 vCPUs (AMD EPYC, Intel Xeon).", "RPBE single point on a slab, with a search for lower electronic states, 2 runs (90 to 103 atoms): 33 to 38 s each on 16 vCPUs (AMD EPYC).", "rev-vdW-DF2 force constants of an adsorbate by finite differences in the DFT code, 3 runs (103 atoms): 530 to 693 s each on 16 vCPUs (AMD EPYC, Intel Xeon)."]}